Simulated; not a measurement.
{"fragment": "Mo((CH3)3CN)", "formula": "MoC4H9N", "face": "Mo₅Si₃(110)", "about": "Part of a network of reactions for the thermal atomic layer deposition of Mo5Si3 on itself. The slab was cut from the crystal at rev-vdW-DF2's lattice (a = 9.661, c = 4.905 Å), and is 6.8 Å thick, with its lowest 39% of atoms held and Si outermost. In rev-vdW-DF2 it had the lowest surface energy of 18 endings of 3 low-index faces that aren't polar, each in its smallest cell, at chemical potentials midway between those of the film's equilibria with its two neighbouring solids. In rev-vdW-DF2's tests of this slab with Cl, CO and an adatom, a finer k-mesh than the energies' moved an energy of adsorption by up to 0.01 eV (0.7%), a wider cell (where the site was the same) by 0.010 eV (0.5%), and more held layers by 0.11 eV (5.8%), where the percentages are of those energies' mean size.", "method": "Plane-wave PAW DFT. rev-vdW-DF2 made the structures and vibrations, from starts that learned potentials proposed, and r²SCAN+rVV10, optB88-vdW and RPBE are single points on those structures. optB88-vdW is close kin to rev-vdW-DF2, so their agreement shows little, and RPBE has no dispersion, so it binds large fragments too weakly. A star marks what is adsorbed. Each fragment is alone in its cell on a clean face, where a film that grows is crowded and rough. Energies are electronic, with no zero-point energy unless they say so. The slab is Mo30Si24, with its lowest 21 atoms held, in a cell of 1.01 nm² by 25 Å, with a dipole correction. Its k-mesh is 2×2 shifted for structures and 3×3 for energies, which are extrapolated from a Gaussian smearing of 0.2 eV. Each energy had a search for lower electronic states. rev-vdW-DF2's also tested for a magnet, and the other methods have spin only where it found one. Free molecules and solids were relaxed in rev-vdW-DF2 too, in cells and meshes of their own, and each method has one cutoff for them and the slab. Atoms count as bonded within 1.22 times the sum of their covalent radii plus 0.1 Å, and hollows of different stacking aren't told apart. Wavenumbers are with the slab held still, so by the reduced mass the stretch of a bond to one of its atoms is too low, by up to about half where that atom is much the lighter.", "search": "The learned potential PET-MAD relaxed 112 starts, which were made by docking it at random sites. It then tried 96 changes to the lowest. Another learned potential relaxed 144 more starts. DFT relaxed 5 of the proposed structures.", "known_errors": ["Against 9 binding energies of H, O and small molecules on Ru, Rh and Ir, derived from measurements, the mean absolute error was 0.33 eV (29% of the mean size) in rev-vdW-DF2, 0.49 (43%) in r²SCAN+rVV10, 0.33 (29%) in optB88-vdW and 0.29 (25%) in RPBE. In rev-vdW-DF2, all of them were too strong. RPBE's error is mostly that of NH₃ and two alkanes, which it binds too weakly or not at all. In rev-vdW-DF2, 7 differences between them of over 0.2 eV (0.61 on average) were 25% off, and 100% had the right sign. So rev-vdW-DF2 missed our pass mark (0.2 eV and 25%, with differences under 50% off and 85% right in sign). Trends between faces are barely tested. No measured case had a halogen, a precursor or a large ligand, or was on Mo or a compound.", "In all 26 whole reactions that were checked against tabulated enthalpies (of metal halides, carbonyls and RuO₄), all four methods put the way from the gaseous precursor to the film too far uphill, by a mean 1.6 to 1.9 eV a molecule (47% to 57% of the mean size). Their spread doesn't show this error, and how it's shared among the steps is unknown.", "A random 75 early fragments were searched again, about three times as hard and from another seed. In rev-vdW-DF2 that found a state over 0.1 eV lower (3% of a mean formation energy) in 6 of them, by at most 0.8 eV. The larger ones among them had had about 50 to 65 starts on PET-MAD, where later ones have 112."], "first_starts_that_became_something_else_on_PET-MAD": {"Mo* + (CH3)3CN*": 6}, "formation_energy_eV": {"reaction": "Mo(solid) + 4 CH4(g) + NH3(g) → Mo((CH3)3CN)* + 5 H2(g)", "rev-vdW-DF2": 2.66, "r²SCAN+rVV10": 2.97, "optB88-vdW": 2.55, "RPBE": 4.42, "range": "1.87 eV, 59% of their mean size (0.42 eV without RPBE)", "signs": "agree"}, "in_rev-vdW-DF2": {"bonded": "Mo to 3 Mo and 3 Si; N to 2 Mo", "bonds_to_the_slab_Å": {"Mo1–Si(s)": [2.34, 2.46, 2.67], "Mo1–Mo(s)": [2.57, 2.9, 3.37], "N15–Mo(s)": [2.12, 2.16]}, "own_bonds_Å": {"C2–C6": 1.53, "C6–C7": 1.53, "C6–C11": 1.54, "Mo1–N15": 2.09, "C6–N15": 1.5}, "bader_charge_e": -0.43, "bader_charges_e": {"Mo1": 0.43, "C2": 0.02, "C6": 0.34, "C7": 0.01, "C11": -0.02, "N15": -1.16}, "work_function_eV": {"clean": 4.92, "with_it": 4.03}, "d_band_centre_of_the_bonded_atoms_when_clean_eV": -0.34, "largest_move_of_a_slab_atom_Å": 0.34, "wavenumbers_cm-1": "51 67 93 128 191 204 215 216 252 268 296 326 359 385 480 514 573 754 879 887 891 918 993 999 1146 1192 1195 1326 1336 1363 1399 1415 1422 1436 1446 1455 2737 2918 2927 2962 2993 2996 2998 3009 3020", "poses_and_their_eV_above_it_on_the_structures_mesh": [["Mo to 3 Mo and 3 Si; N to 2 Mo", 0.0], ["Mo to 3 Mo and 3 Si", 0.5]], "structure_Å": "Mo1 0.00 0.00 0.64; C2 -2.94 -0.73 2.94; H3 -3.88 -1.08 2.49; H4 -3.11 -0.56 4.01; H5 -2.20 -1.54 2.82; C6 -2.46 0.56 2.26; C7 -3.53 1.64 2.35; H8 -4.46 1.30 1.86; H9 -3.76 1.85 3.41; H10 -3.20 2.57 1.88; C11 -1.18 1.03 2.98; H12 -0.81 1.98 2.57; H13 -0.36 0.26 2.93; H14 -1.35 1.17 4.06; N15 -2.07 0.24 0.85; Mo(s) 1.07 0.53 -2.00; Si(s) -0.44 -1.50 -1.10; Mo(s) 2.20 -1.96 -0.99; Mo(s) -1.50 1.47 -0.84; Si(s) 2.60 0.39 0.15; Si(s) 0.96 2.18 0.05; Mo(s) -3.18 -0.56 -0.77"}, "run_times": ["a search for a fragment's poses with the learned potential PET-MAD (69 atoms): 1,482 s on 16 vCPUs (Intel Xeon).", "relaxations with a learned potential, and not DFT (69 atoms): 16 s on one shared H100.", "rev-vdW-DF2 relaxation of a slab, 6 runs (54 to 69 atoms): 20 to 263 s each on 16 vCPUs (AMD EPYC, Intel Xeon).", "rev-vdW-DF2 single point on a slab, with a search for lower electronic states, 3 runs (54 to 69 atoms): 17 to 260 s each on 16 vCPUs (AMD EPYC, Intel Xeon).", "r²SCAN+rVV10 single point on a slab, with a search for lower electronic states, 2 runs (54 to 69 atoms): 51 to 207 s each on 16 vCPUs (AMD EPYC, Intel Xeon).", "optB88-vdW single point on a slab, with a search for lower electronic states, 2 runs (54 to 69 atoms): 36 to 41 s each on 16 vCPUs (AMD EPYC, Intel Xeon).", "RPBE single point on a slab, with a search for lower electronic states, 2 runs (54 to 69 atoms): 28 to 41 s each on 16 vCPUs (AMD EPYC, Intel Xeon).", "rev-vdW-DF2 force constants of an adsorbate by finite differences in the DFT code, 3 runs (69 atoms): 349 to 574 s each on 16 vCPUs (AMD EPYC, Intel Xeon)."]}